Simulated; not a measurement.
{"formula": "LaCu7O12", "space_group": "Im-3", "property": "band gap and magnetic moments under pressure", "method": {"name": "r²SCAN, from cells of slightly less and more volume with the shape and atoms relaxed, at 0 K", "program": "dft", "known_error": "In our tests of r²SCAN on nine mostly stiff crystals without moments, the gap's dE/d ln V was on average 1.0 eV from the measured one and its dE/dP 7 meV per GPa, though a soft crystal's error per GPa can be many times that, and those tests say nothing of a magnet's slopes."}, "notes": ["The remaining notes are on the crystal's structure and ground state.", "r²SCAN can choose the wrong magnetic order, or give one to a crystal that really has none."], "caution": "Some of these results are doubtful; see the notes after them.", "values": {"gap_slope_with_pressure_meV_per_GPa": 1.9, "gap_slope_with_log_volume_eV": -0.39, "least_direct_gap_slope_with_log_volume_eV": -1.26, "log_moment_slope_with_log_volume": 0.18, "hydrostatic_bulk_modulus_GPa": 202}, "structure": {"cell": {"a": 7.291}, "sites": [["La", "2a", 0, 0, 0], ["Cu", "6b", 0, 0.5, 0.5], ["Cu", "8c", 0.25, 0.25, 0.25], ["O", "24g", 0, 0.1723, 0.3132]], "relaxed_in": "r²SCAN", "starting_structure": "a calculated one from the Alexandria database"}, "ground_state": {"method": "r²SCAN", "program": "dft", "energy_above_hull_meV_per_atom": 4, "band_gap_eV": 0.38, "magnetic_order": "antiferromagnetic"}, "notes_on_the_results": {"notes": ["With 1% less and more volume (steps of 0.01 in ln V), and the shape and atoms relaxed, in the same magnetic order, the pressure changes by +2.06 and −1.97 GPa, which is a bulk modulus of 202 GPa.", "The r²SCAN gap changes by +4 meV when squeezed and by −4 meV when stretched, so dE/d ln V is −0.39 eV and dE/dP is 1.9 meV per GPa.", "The least direct gap changes by +12 meV when squeezed and by −13 meV when stretched, so its dE/d ln V is −1.26 eV and its dE/dP is 6.2 meV per GPa.", "The integral of the spin density's size, which is 0.21 μB per atom, changes by −0.19% when squeezed and by +0.17% when stretched, so d ln m/d ln V is 0.18.", "A slope of under 1 eV in the volume is within the method's error, so even its sign is unsure.", "The remaining notes are on the crystal's structure and ground state.", "Without a U, the gap in r²SCAN of a compound with moments on an open d shell can be several times too narrow."]}, "run_times": {"this_property": ["r²SCAN relaxation in a fixed cell, 3 runs (40 atoms, 5×5×5 k-mesh, spin-polarised): from 67 s (1 step) to 1.8 min (3 steps) on 16 vCPUs (AMD EPYC), summing to 4.1 min.", "r²SCAN single point with band energies, 3 runs (40 atoms, 5×5×5 k-mesh, bands at 22 k-points, spin-polarised): 21 to 49 s each on 16 vCPUs (AMD EPYC), summing to 92 s.", "Together these used 91 vCPU-minutes."]}}